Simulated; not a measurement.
{"formula": "BiGaSe3", "space_group": "P2_1/m", "property": "Bader charges", "method": {"name": "r²SCAN+rVV10, with Bader's analysis of the density", "program": "our DFT code", "known_error": "In our tests on over 100 crystals, our DFT code's and VASP's mean charges of an element differed by 0.01 e in the median, and by about 0.3 e at most, in perchlorates, where our DFT code's match a calculation with all the electrons."}, "notes": ["Sites are numbered by element in the order of the structure's list, and are given only where an element's atoms differ by 0.05 e or more.", "A Bader charge is not an oxidation state: in a salt it's usually smaller, and in an alloy it also counts how the atoms share the space.", "Our own script averages the atoms' charges, and gives any maximum of the density on a bond between two like atoms of a non-metal or metalloid to those atoms.", "The values leave out spin–orbit coupling.", "The remaining notes are on the crystal's structure and ground state.", "The ground state's two gaps alone don't show whether spin–orbit coupling has inverted the bands.", "Without spin–orbit coupling, the gap in r²SCAN+rVV10 of a compound of Pb, Bi or Po can be far wider than the real one, as it is in PbTe and Bi₂Te₃.", "With spin–orbit coupling a gap in r²SCAN+rVV10 is usually too narrow, unless the bands are inverted, so it needn't be nearer the real one than the gap without."], "caution": "The crystal's structure or ground state is in some doubt; see the notes after the results.", "structure": {"cell": {"a": 7.664, "b": 3.89, "c": 10.045, "beta": 89.85}, "sites": [["Bi", "2e", 0.2114, 0.25, 0.0657], ["Ga", "2e", 0.4475, 0.25, 0.6215], ["Se", "2e", 0.01, 0.25, 0.8204], ["Se", "2e", 0.5048, 0.25, 0.8479], ["Se", "2e", 0.7086, 0.25, 0.4728]], "relaxed_in": "r²SCAN+rVV10", "starting_structure": "a calculated one from the Alexandria database"}, "values": {"mean_charges_e": {"Bi": 1.14, "Ga": 1.07, "Se": -0.74}, "charges_of_unlike_sites_e": {"Se1": -0.7, "Se2": -0.79, "Se3": -0.72}, "mean_basin_volumes_Å3": {"Bi": 25.4, "Ga": 14.8, "Se": 35.8}}, "ground_state": {"method": "r²SCAN+rVV10", "program": "our DFT code", "energy_above_hull_meV_per_atom": 102, "magnetic_order": "none"}, "notes_on_the_results": {"notes": ["The remaining notes are on the crystal's structure and ground state.", "Another structure of this formula, one from Alexandria in space group Ama2, lies 67 meV per atom below the crystal."]}, "run_times": {"this_property": ["Our DFT code, r²SCAN+rVV10 single point with Bader charges (10 atoms, 120 k-points): 40 s on 4 vCPUs (AMD EPYC)."]}}